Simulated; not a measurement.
{"formula": "Ba2MgAu4Ga3", "space_group": "P-4m2", "property": "electric field gradients and quadrupole couplings", "method": {"name": "r²SCAN", "program": "dft", "known_error": "These runs use's own PAW data, which differ from the ground state's."}, "notes": ["The gradients are for atoms at rest. Vzz is the tensor's principal value of largest size. A coupling is the size of eQVzz/h, for the isotope's tabulated quadrupole moment Q (Stone, IAEA, INDC(NDS)-0833, 2021). A site's number counts its element's sites in the structure's order.", "Spin–orbit coupling is left out, which can move the gradients at and beside Au. In our tests it moved some heavy elements' by next to nothing, and Bi's in Bi₂Se₃ by over half."], "caution": "Some of these results are doubtful; see the notes after them.", "structure": {"cell": {"a": 4.702, "c": 10.545}, "sites": [["Ba", "2g", 0, 0.5, 0.2565], ["Mg", "1a", 0, 0, 0], ["Au", "1c", 0.5, 0.5, 0.5], ["Au", "1d", 0, 0, 0.5], ["Au", "2g", 0, 0.5, 0.8699], ["Ga", "1b", 0.5, 0.5, 0], ["Ga", "2g", 0, 0.5, 0.6182]], "relaxed_in": "r²SCAN", "starting_structure": "a calculated one from the Alexandria database"}, "values": {"sites": {"Ba": {"Vzz_1e21_V_per_m2": -2.83, "asymmetry": 0.14, "isotope": "137Ba", "quadrupole_coupling_size_MHz": 16.2, "highest_NQR_line_MHz": 8.1}, "Mg": {"Vzz_1e21_V_per_m2": 1.38, "asymmetry": 0.0, "isotope": "25Mg", "quadrupole_coupling_size_MHz": 6.62, "highest_NQR_line_MHz": 1.99}, "Au1": {"Vzz_1e21_V_per_m2": 16.0, "asymmetry": 0.0, "Vzz_axis": "along c", "isotope": "197Au", "quadrupole_coupling_size_MHz": 211, "highest_NQR_line_MHz": 106}, "Au2": {"Vzz_1e21_V_per_m2": 11.4, "asymmetry": 0.0, "Vzz_axis": "along c", "isotope": "197Au", "quadrupole_coupling_size_MHz": 151, "highest_NQR_line_MHz": 75.3}, "Au3": {"Vzz_1e21_V_per_m2": 19.6, "asymmetry": 0.31, "Vzz_axis": "at right angles to c", "isotope": "197Au", "quadrupole_coupling_size_MHz": 260, "highest_NQR_line_MHz": 132}, "Ga1": {"Vzz_1e21_V_per_m2": 0.83, "asymmetry": 0.0, "isotope": "69Ga", "quadrupole_coupling_size_MHz": 3.43, "highest_NQR_line_MHz": 1.71}, "Ga2": {"Vzz_1e21_V_per_m2": -1.09, "asymmetry": 0.16, "isotope": "69Ga", "quadrupole_coupling_size_MHz": 4.51, "highest_NQR_line_MHz": 2.27}}}, "ground_state": {"method": "r²SCAN", "program": "dft", "energy_above_hull_meV_per_atom": 34, "magnetic_order": "none"}, "notes_on_the_results": {"notes": ["By Löwdin's projections in the DFT code, Au1's d orbitals hold 9.62 electrons, and dxy + dx²−y² − (dxz + dyz)/2 − dz² is −0.01, with z along the axis of Vzz; Au2's d orbitals hold 9.62 electrons, and dxy + dx²−y² − (dxz + dyz)/2 − dz² is −0.01, with z along the axis of Vzz; Au3's d orbitals hold 9.66 electrons, and dxy + dx²−y² − (dxz + dyz)/2 − dz² is −0.04, with z along the axis of Vzz. These counts move charge from anions to cations, so they compare only between sites with like neighbours, and to about 0.03 electron. A positive imbalance makes Vzz more positive, but uneven p orbitals, which aren't counted, often outweigh it.", "The gradient at Au1, Au2 and Au3 is less sure than the known error says. Those of linear gold(I) were 11 to 38% too small, and those of square-planar gold(III) up to 1.9 mm/s off, most of all where the measured one is near zero.", "At Ba, Mg, Ga1 and Ga2, a coarser mesh of k-points may change the gradient by up to a quarter, or by 0.04 × 10²¹ V/m² where it is small."]}, "run_times": {"this_property": ["r²SCAN single point with electric field gradients (10 atoms, 1,690 k-points): 1.7 min on 4 vCPUs (Intel Xeon).", "r²SCAN single point with electric field gradients on a coarser k-mesh as a check (10 atoms, 784 k-points): 43 s on 4 vCPUs (Intel Xeon).", "r²SCAN single point (10 atoms, 384 k-points): 47 s on 4 vCPUs (AMD EPYC).", "Together these used 13 vCPU-minutes."]}}